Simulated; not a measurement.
{"formula": "Ba2AuZn2", "space_group": "C2/m", "property": "orbital make-up of the electronic states", "method": {"name": "r²SCAN, with Löwdin's projections of the states", "program": "our DFT code", "known_error": "In our tests on 61 crystals, our DFT code and VASP agreed within 0.05 eV on a centre and 1 point on a share nine times in ten, but another choice of orbitals often changes a share by 10 to 60% of itself, and typically moves a centre by 0.1 eV, or by 0.3 for an early metal's d and 0.7 for a metal's p."}, "notes": ["Our DFT code projects the states on free atoms' orbitals, made orthogonal by Löwdin's method, and our own script averages over energy, so counts and shares are approximate.", "A shell's centre is the mean energy of the middle 80% of its filled states, over all its element's atoms, and its marks are the means around their 10% and 90% points. Its count includes its share of the bonds, so a formally empty shell has one too.", "In our tests against measurement (in arXiv:1505.05245 and arXiv:2007.11150), r²SCAN put the d states of Zn and Cd 1.6 to 3.2 eV too high.", "Energies are from the Fermi level, and states are counted down to −12 eV, or −17 for Ba 5p and Zn 3d. A shell may have gaps between its marks, so its centre is a mean and needn't be a level. Weight in a distant band can pull a mark far out, and the centre too.", "Densities of states are of both spins, and are converged to about 5%, except beside narrow peaks and in dips. Those at the Fermi level are averaged over about 0.1 eV, so beside a steep edge they take in its tail.", "The empty d shell of Ba is projected on for the shares, and not for the counts.", "The d shell of Ba is wide enough to take in part of the neighbours' states, so its weight at the Fermi level can be too high.", "These states are calculated without spin–orbit coupling, which would split Au 5d and Ba 5p."], "caution": "Some of these results are doubtful; see the notes after them.", "structure": {"cell": {"a": 12.067, "b": 4.588, "c": 12.373, "beta": 115.4}, "sites": [["Ba", "4i", 0.0946, 0, 0.3893], ["Ba", "4i", 0.2973, 0, 0.8587], ["Au", "4i", 0.4291, 0, 0.18], ["Zn", "4i", 0.0389, 0, 0.9157], ["Zn", "4i", 0.3911, 0, 0.384]], "relaxed_in": "r²SCAN", "starting_structure": "a calculated one from the Alexandria database"}, "values": {"filled_shells": {"Ba 5p": {"electrons_per_atom": 6.0, "centre_eV": -14.2, "lower_mark_eV": -14.5, "upper_mark_eV": -14.0}, "Au 5d": {"electrons_per_atom": 9.8, "centre_eV": -4.76, "lower_mark_eV": -5.5, "upper_mark_eV": -4.3}, "Zn 3d": {"electrons_per_atom": 10.0, "centre_eV": -7.48, "lower_mark_eV": -7.7, "upper_mark_eV": -7.3}}, "states_at_the_fermi_level_per_eV_per_atom": 0.72, "mean_states_per_eV_per_atom_in_ranges_from_the_fermi_level": {"−1.5 to 0 eV": 0.45, "−0.3 to 0 eV": 0.65, "0 to 0.3 eV": 0.8, "0 to 1.5 eV": 0.95}, "shares_at_the_fermi_level_percent": {"Ba 5d": 57, "Au 5d": 1, "the rest": 42}, "states_at_the_fermi_level_per_eV_per_atom_of_its_element": {"Ba 5d": 1.02, "Au 5d": 0.046, "Zn 3d": 0.005}}, "ground_state": {"method": "r²SCAN", "program": "our DFT code", "energy_above_hull_meV_per_atom": 39, "magnetic_order": "none"}, "notes_on_the_results": {"notes": ["Within 1.5 eV of the Fermi level the density of states, per eV and atom and averaged over about 0.1 eV, is highest (1.24) at +0.50 eV. It stays above half of that from −0.38 to +1.48 eV. Within 1.5 eV of the Fermi level it is lowest (0.19) at the lower end of that range.", "The rest of the states lies in shells that aren't named, such as most elements' outer s, or in no orbital, as between the atoms. At the Fermi level it is so large that the named shells are a poor description. Most metals' empty p shells aren't projected on, so their neighbours' counts and shares take in part of that weight."]}, "run_times": {"this_property": ["Our DFT code, r²SCAN single point with density of states, 2 runs (10 atoms, 9×9×9 k-mesh, 16×16×16 k-mesh for the density of states): 2.6 to 2.8 min each on 16 vCPUs (AMD EPYC).", "Of these, the runs added for the analysis of the shells (methods run: r²SCAN) used 44 vCPU-minutes.", "Of these, the runs added for the analysis of the Fermi level (methods run: r²SCAN) used 42 vCPU-minutes.", "A calculation may also rest on runs that weren't added for it."]}}